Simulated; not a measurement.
{"formula": "Tl2Cd2(SO4)3", "space_group": "P2_13", "property": "relaxed structure and ground state", "method": {"name": "r²SCAN+rVV10", "program": "dft", "spin_orbit_shift_from": {"band gap": "r²SCAN+rVV10+SOC", "formation energy": "r²SCAN+rVV10+SOC"}, "in_general": "The crystal is relaxed with density functional theory in a plane-wave PAW code, using r²SCAN+rVV10, with spin. That is r²SCAN, a meta-GGA functional, with the nonlocal rVV10 term for dispersion forces. DFT starts from a learned potential's guess (PET-MAD or PET-OMat) where that lies near the starting structure, and from the starting structure too where the guess goes far. A few collinear magnetic orders are tried wherever a moment survives, and the relaxation keeps the starting symmetry unless such an order lowers it. All this is at 0 K, for perfectly ordered crystals, without zero-point energy, spin–orbit coupling or a Hubbard U.", "caveats": ["The edges weren't searched for, so the gap with spin–orbit coupling may be narrower."]}, "values": {"volume_Å3_per_atom": 14.19, "density_g_per_cm3": 5.68, "formation_energy_eV_per_atom": -1.522, "cohesive_energy_eV_per_atom": 4.19, "band_gap_eV": 5.02, "least_direct_gap_eV": 5.11, "formation_energy_with_spin_orbit_eV_per_atom": -1.5, "band_gap_with_spin_orbit_eV": 4.8, "magnetic_order": "none"}, "structure": {"cell": {"a": 10.254}, "sites": [["Tl", "4a", 0.0609, 0.0609, 0.0609], ["Tl", "4a", 0.8203, 0.8203, 0.8203], ["Cd", "4a", 0.3377, 0.3377, 0.3377], ["Cd", "4a", 0.5828, 0.5828, 0.5828], ["S", "12b", 0.0135, 0.2295, 0.3788], ["O", "12b", 0.0282, 0.5953, 0.1578], ["O", "12b", -0.0039, 0.0505, 0.7682], ["O", "12b", 0.0306, 0.8218, 0.2223], ["O", "12b", 0.103, 0.8447, 0.7317]], "relaxed_in": "r²SCAN+rVV10", "starting_structure": "a measured one from the Crystallography Open Database", "before_relaxation": {"space_group": "P2_13", "cell": {"a": 10.421}, "sites": [["Tl", "4a", 0.0518, 0.0518, 0.0518], ["Tl", "4a", 0.8175, 0.8175, 0.8175], ["Cd", "4a", 0.3322, 0.3322, 0.3322], ["Cd", "4a", 0.5896, 0.5896, 0.5896], ["S", "12b", 0.0141, 0.2222, 0.3758], ["O", "12b", 0.0001, 0.5958, 0.1732], ["O", "12b", 0.0121, 0.061, 0.741], ["O", "12b", 0.038, 0.8161, 0.218], ["O", "12b", 0.0981, 0.8553, 0.747]]}}, "measured": ["Measured at 295 K: a = 10.421 Å (Guelylah et al., Acta Crystallographica C, 1996; COD 2005699). The relaxed volume is 4.7% smaller. In the measured cell, the relaxed fractional coordinates put the farthest atom 0.35 Å from its measured place. One S atom's 4 nearest O in the measured crystal lie at a mean of 1.43 Å, and in the relaxed one the same atoms lie at a mean of 1.48 Å. Either the calculation or the measurement may be at fault, since published coordinates are often much less sure than the cell."], "notes_on_the_results": {"notes": ["Relaxed Tl₂Cd₂(SO₄)₃: space group P2_13, 76 atoms in the primitive cell, 14.19 Å³ per atom, 5.68 g/cm³", "Neighbours: Tl1 has 9 O (3 at 2.97, 3 at 3.05 and 3 at 3.08 Å) [3 more O at 3.60 Å]. Tl2 has 15 O at 3.02 to 3.47 Å. Cd1 has 6 O (3 at 2.25 and 3 at 2.27 Å) [CdO₆ octahedron, angles 79 to 103°]. Cd2 has 6 O at 2.29 Å [CdO₆ octahedron, angles 86 to 96°]. S has 4 O (2 at 1.47 and 2 at 1.49 Å). O1 has 1 S at 1.49 Å, 1 Cd at 2.29 Å (S–O–Cd 121°) and 2 Tl at 3.05 and 3.13 Å. O2 has 1 S at 1.49 Å, 1 Cd at 2.27 Å (S–O–Cd 135°) and 3 Tl (1 at 3.02, 1 at 3.08 and 1 at 3.47 Å). O3 has 1 S at 1.47 Å, 1 Cd at 2.29 Å (S–O–Cd 164°) and 2 Tl at 2.97 and 3.34 Å. O4 has 1 S at 1.47 Å, 1 Cd at 2.25 Å (S–O–Cd 143°) and 1 Tl at 3.05 Å. The shortest Tl–S distance is 3.51 Å and Tl–Cd 3.87 Å.", "Formation energy: −1.522 eV per atom, from hcp Tl (space group P6_3/mmc), hcp Cd (space group P6_3/mmc), orthorhombic S₈ (space group Fddd) and O₂ molecules.", "Magnetism: no moments survive from a start with parallel spins.", "Band gap (r²SCAN+rVV10): 5.02 eV, indirect, from X to R. The least direct gap is 5.11 eV, at a point near k = (0.45, 0.42, 0.44). Here k is in the reciprocal axes of the conventional cell.", "Band gap in r²SCAN+rVV10, with spin–orbit coupling: 4.80 eV, against 5.02 eV without it. The edges weren't searched for, so the gap with it may be narrower. With it the least direct gap is 4.90 eV.", "In r²SCAN+rVV10 the coupling raises the formation energy by 0.022 eV per atom, to −1.500."]}, "run_times": {"this_calculation": ["The learned potential PET-MAD, first guess at the structure, which DFT may not use (76 atoms): 19 s on 4 vCPUs (AMD EPYC).", "r²SCAN+rVV10 single point, 2 runs (76 atoms): 26 s (2×2×2 k-mesh) and 92 s (3×3×3 k-mesh, spin-polarised) on 16 vCPUs (AMD EPYC).", "r²SCAN+rVV10 relaxation, 2 runs (76 atoms): 2.5 min (54 k-points, 2 steps) and 15 min (3×3×3 k-mesh, 21 steps) on 16 vCPUs (AMD EPYC).", "r²SCAN+rVV10 single point with band energies, 3 runs (76 atoms, 3×3×3 k-mesh): from 93 s (bands at 13 k-points) to 2.2 min (bands at 19 k-points) on 16 vCPUs (AMD EPYC), summing to 5.4 min.", "r²SCAN+rVV10+SOC single point with band energies, 2 runs (76 atoms, 2×2×2 k-mesh, bands at 11 k-points): 15 min each on 16 vCPUs (AMD EPYC).", "Together these used 15 vCPU-hours."]}}